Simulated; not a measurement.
{"formula": "AgAuTe2S2", "space_group": "P2/c", "property": "Mössbauer parameters", "of": {"nucleus": "197Au"}, "method": {"name": "r²SCAN+rVV10", "program": "dft", "known_error": "Those of linear gold(I) were 11 to 38% too small, and those of square-planar gold(III) up to 1.9 mm/s off, most of all where the measured one is near zero."}, "notes": ["Spin–orbit coupling is left out, which can move the gradients at and beside Au and Te. In our tests it moved some heavy elements' by next to nothing, and Bi's in Bi₂Se₃ by over half.", "The remaining notes are on the crystal's structure and ground state.", "r²SCAN+rVV10 puts Cu's and Ag's filled d levels too high, so such a compound's gap is typically 0.6 to 1.1 eV too narrow, and can close."], "values": {"sites": {"Au": {"isomer_shift_mm_per_s": null, "quadrupole_splitting_mm_per_s": 2.39, "Vzz_1e21_V_per_m2": 22.5, "asymmetry": 0.15, "Vzz_axis": "at 87° to its shortest bond (to S)"}}}, "structure": {"cell": {"a": 8.526, "b": 4.261, "c": 9.468, "beta": 121.79}, "sites": [["Ag", "2e", 0, 0.0339, 0.25], ["Au", "2b", 0.5, 0.5, 0], ["Te", "4g", 0.2959, 0.0977, 0.0583], ["S", "4g", 0.2274, 0.4349, 0.2292]], "relaxed_in": "r²SCAN+rVV10", "starting_structure": "a calculated one from the Open Quantum Materials Database"}, "ground_state": {"method": "r²SCAN+rVV10", "program": "dft", "energy_above_hull_meV_per_atom": 64, "magnetic_order": "none"}, "notes_on_the_results": {"notes": ["The parameters are for atoms at rest. Velocities are for the γ ray of 77.3 keV. The splitting has the sign of eQVzz, for the ground level's tabulated quadrupole moment Q of +547 mb (Stone, IAEA, INDC(NDS)-0833, 2021).", "At Au the isomer shift comes out as +2.02 mm/s.", "By Löwdin's projections in the DFT code, Au's d orbitals hold 9.49 electrons, and dxy + dx²−y² − (dxz + dyz)/2 − dz² is −0.30, with z along the axis of Vzz. These counts move charge from anions to cations, so they compare only between sites with like neighbours, and to about 0.03 electron. A positive imbalance makes Vzz more positive, but uneven p orbitals, which aren't counted, often outweigh it.", "The isomer shift is against a source in Pt, from the density at the nucleus by a straight line that is fitted to the measured shifts of 12 sites. It misses those by nearly a fifth of their range, so the shift isn't given as a value."]}, "run_times": {"this_property": ["r²SCAN+rVV10 single point with electric field gradients (12 atoms, 672 k-points): 53 s on 16 vCPUs (Intel Xeon).", "r²SCAN+rVV10 single point with electric field gradients on a coarser k-mesh as a check (12 atoms, 324 k-points): 60 s on 4 vCPUs (Intel Xeon).", "r²SCAN+rVV10 single point (12 atoms, 324 k-points): 17 s on 16 vCPUs (AMD EPYC).", "Together these used 23 vCPU-minutes."]}}